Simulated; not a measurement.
{"formula": "NiPt2Te4", "space_group": "C2/m", "property": "plasma frequency and Fermi velocity", "method": {"name": "r²SCAN", "program": "The DFT code and BoltzTraP2 26.3.1", "known_error": "In our tests on 28 metals, its plasma frequencies missed the measured ones by 13% in the median and were mostly too high, most of all in the magnets Fe and FeSn, at 1.7 and 2.6 times the measured."}, "notes": ["BoltzTraP2 interpolated the bands from 8395 irreducible k-points. The sums over the Fermi surface are at 300 K, without spin–orbit coupling. The plasma frequency is Drude's, unscreened. All electrons are taken to have one mean free path λ, which isn't calculated. Correlations that make electrons heavier are left out."], "values": {"plasma_frequency_eV": 3.75, "rms_fermi_velocity_1e5_m_per_s": 5.24, "resistivity_times_mean_free_path_1e-16_ohm_m2": 20.0, "lowest_plasma_frequency_eV": 3.47, "highest_plasma_frequency_eV": 4.15, "resistivity_times_mean_free_path_along_best_axis_1e-16_ohm_m2": 16.3, "resistivity_times_mean_free_path_along_worst_axis_1e-16_ohm_m2": 23.4}, "structure": {"cell": {"a": 12.909, "b": 4.126, "c": 7.012, "beta": 122.54}, "sites": [["Ni", "2a", 0, 0, 0], ["Pt", "4i", 0.2549, 0, 0.2455], ["Te", "4i", 0.1182, 0, 0.7836], ["Te", "4i", 0.3752, 0, 0.7113]], "relaxed_in": "r²SCAN", "starting_structure": "a calculated one from the Alexandria database"}, "ground_state": {"method": "r²SCAN", "program": "dft", "energy_above_hull_meV_per_atom": 104, "magnetic_order": "none"}, "notes_on_the_results": {"notes": ["The plasma frequency is 4.15 eV at 13° from the normal to the ab plane, 3.61 at 13° from a and 3.47 along b, with a root mean square of 3.75. On their own k-mesh, these sums have 0.44 states per eV and atom at the Fermi level.", "The resistivity times λ is 16.3 × 10⁻¹⁶ Ω m² at 18° from the normal to the ab plane, 21.6 at 18° from a and 23.4 along b, with a harmonic mean of 20.0."]}, "run_times": {"this_property": ["r²SCAN single point with band energies, 14 runs (7 atoms, 288 k-points): from 8 s (bands at 152 k-points) to 42 s (bands at 1,679 k-points) on 16 vCPUs, summing to 5.5 min.", "BoltzTraP2, band interpolation and Boltzmann transport, 4 runs (7 atoms, 6 bands): from 6 s (152 irreducible k-points) to 42 s (2,684 irreducible k-points) on 4 vCPUs (Intel Xeon), summing to 73 s.", "BoltzTraP2, band interpolation and Boltzmann transport (7 atoms, 6 bands, 8,395 irreducible k-points): 4.2 min on 32 vCPUs (AMD EPYC).", "Together these used 3.8 vCPU-hours."]}}